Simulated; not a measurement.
{"formula": "GdYAg2Se4", "space_group": "Cmm2", "property": "magnetic ordering temperature, exchange couplings and magnons", "method": {"name": "r²SCAN fit to collinear orders' energies, with a classical Monte Carlo", "program": "The DFT code and UppASD 6.0.2", "known_error": "Our tests had too few crystals with such spins to give its error."}, "notes": ["These values belong to the calculated collinear order, which may well not be the real one, and another order would have others.", "The couplings are from the energies of collinear orders, with the relaxed crystal held. 14 runs were made, in cells of up to 32 atoms. The k-meshes have 16 to 32 points.", "The Curie–Weiss temperature is much rougher than an ordering temperature, and can have the wrong sign where couplings compete.", "A coupling's neighbours are the number of such pairs that an atom of its first site has, on average.", "With the same couplings, quantum spins S would have mean-field and Curie–Weiss temperatures (S + 1)/S times as large as these classical ones.", "The model leaves out the spins' dipolar energy, which matters where they order at a few kelvin.", "The remaining notes are on the crystal's structure and ground state.", "The gap in r²SCAN is typically 20 to 30% too narrow, by our tests.", "r²SCAN can choose the wrong magnetic order, or give one to a crystal that really has none."], "caution": "Some of these results are doubtful; see the notes after them.", "structure": {"cell": {"a": 9.615, "b": 9.62, "c": 4.306}, "sites": [["Ag", "4c", 0.25, 0.25, 0], ["Gd", "2a", 0, 0, 0.2169], ["Y", "2b", 0, 0.5, 0.7796], ["Se", "4d", 0.2031, 0, 0.7244], ["Se", "4e", 0, 0.2999, 0.2716]], "relaxed_in": "r²SCAN", "starting_structure": "a calculated one from the Open Quantum Materials Database"}, "values": {"neel_temperature_K": null, "mean_field_temperature_K": null, "curie_weiss_temperature_K": -4.8, "model_keeps_the_order": null, "magnon_bandwidth_meV": null, "mean_spins_with_what_they_induce_μB": {"Gd": 7.0}, "chief_couplings": [{"pair": "Gd–Gd", "distance_Å": 4.31, "neighbours": 2, "spins": "opposed", "J_meV": -0.55}, {"pair": "Gd–Gd", "distance_Å": 6.8, "neighbours": 4, "spins": "half opposed", "J_meV": -0.04}]}, "ground_state": {"method": "r²SCAN", "program": "dft", "energy_above_hull_meV_per_atom": 0, "magnetic_order": "antiferromagnetic"}, "notes_on_the_results": {"notes": ["They are fitted to E = −Σ J e·e over pairs of unit vectors, so a positive J favours parallel spins. There are 4 couplings, out to 8.6 Å, which take in those of longer bonds. Of the couplings, 2 are too small to tell from none, and taken as none. The fit misses the energies by 0.06 meV per spin, where those energies span 1.3 meV per spin. So large a misfit could hide weak couplings that matter, so the results are rough.", "All of one atom's couplings add up to: Gd +1.10 meV. In such a sum each counts as positive where it favours this order. In the model, parallel spins lie 1.2 meV per spin above this order, with the structure held.", "Cooled in UppASD, the model ends in another collinear order, 0.07 meV per spin below this order. That gain is 11.8% of the cooled state's energy. In that state the Gd–Gd pairs at 6.80 Å that are parallel in this order have a mean cosine of −1.00. The gain is under twice what the fit misses its own energies by, so it doesn't show which state is really lower.", "In a classical Monte Carlo (UppASD) the cooled state orders at 2.1 K, against 4.8 K in mean field. Since that state isn't the collinear order that was calculated, neither of its temperatures is given as a value."]}, "run_times": {"this_property": ["r²SCAN single point, 8 runs (16 atoms, spin-polarised): from 33 s (32 k-points) to 56 s (30 k-points) on 4 vCPUs (Intel Xeon), summing to 5.6 min.", "r²SCAN single point, 6 runs (32 atoms, spin-polarised): from 21 s (16 k-points) to 52 s (18 k-points) on 16 vCPUs (Intel Xeon), summing to 3.3 min.", "UppASD, classical Heisenberg Monte Carlo temperature scan with the model's ground state (2 spins and 6 couplings per cell, supercells of some thousands of spins): 19 s on 16 vCPUs (Intel Xeon).", "Together these used 80 vCPU-minutes."]}}